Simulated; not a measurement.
{"formula": "AgAsTeO6", "space_group": "P-31c", "property": "band gap", "method": {"name": "HSE06, without phonons or spin–orbit coupling, but for the values that name the coupling", "program": "dft", "known_error": "In our tests on 80 compounds of Cu or Ag, HSE06 missed the measured gap by 0.35 eV on average, and was usually too narrow."}, "notes": ["The change that spin–orbit coupling makes to the gap is from HSE06 made self-consistent with it."], "values": {"band_gap_eV": 2.11, "gap_type": "direct", "valence_top_at": "Γ", "conduction_bottom_at": "Γ", "least_direct_gap_eV": 2.11, "band_gap_with_spin_orbit_eV": 2.06, "least_direct_gap_with_spin_orbit_eV": 2.06}, "structure": {"cell": {"a": 5.023, "c": 10.606}, "sites": [["Ag", "2b", 0, 0, 0], ["As", "2c", "1/3", "2/3", 0.25], ["Te", "2d", "2/3", "1/3", 0.25], ["O", "12i", 0.0135, 0.3848, 0.1504]], "relaxed_in": "r²SCAN", "starting_structure": "a calculated one from the Alexandria database"}, "ground_state": {"method": "r²SCAN", "program": "dft", "energy_above_hull_meV_per_atom": 0, "band_gap_eV": 0.86, "band_gap_with_spin_orbit_eV": 0.81, "magnetic_order": "none"}, "run_times": {"this_property": ["HSE06 single point with band energies (18 atoms, 75 k-points, bands at 6 k-points): 25 s on 16 vCPUs (AMD EPYC).", "HSE06 single point (18 atoms, 32 k-points): 10 s on 16 vCPUs (AMD EPYC).", "HSE06+SOC single point (18 atoms, 32 k-points): 1.8 min on 16 vCPUs (AMD EPYC).", "Together these used 38 vCPU-minutes."]}}